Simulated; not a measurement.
{"material": "amorphous La₀.₇Zr₀.₃O₁.₆₅ on Si₃Ge", "family": "amorphous insulators on silicon, germanium and other cubic channels", "design": {"channel": "Si3Ge", "host": "La", "guest": "Zr", "share": 0.3, "nitrogen": 0}, "what": "band alignment of amorphous La₀.₇Zr₀.₃O₁.₆₅ and Si₃Ge(001), as the mean of 10 stacks", "method": "A stack is periodic, with two abrupt interfaces on Si₃Ge(001), and has no native oxide, interlayer, hydrogen or fixed charge. The insulator has just enough extra anions to take the electrons of the faces' cut bonds. The channel is an unstrained, ordered cell of eight atoms, and not a random alloy. The insulator was melted and quenched between the faces by the learned potential PET-MAD, with every mass set to 25 u, under restraints that keep the channel whole, its back bonds free of anions, the anions apart and the film unpolarised. Then r²SCAN relaxed it for up to about eight steps at one k-point, with the channel's inner planes held, and lined up the two sides by the potentials at their atoms. The insulator's edges are medians over 6 cells of the glass alone, which PET-MAD quenched and r²SCAN relaxed. They are from PBE0 with 1/ε∞ of exact exchange, in one snapshot of PET-MAD's zero-point and 300 K vibrations. The channel's edges are HSE06's at r²SCAN's lattice, with the valence edge raised as spin–orbit coupling raises r²SCAN's. The code is our DFT code, but for the channel's lattice and spin–orbit shift and the glass's ε∞, which are VASP's. The optical permittivity is from r²SCAN in VASP.", "check_against_measurements": {"summary": "This method failed its check, against internal photoemission from one group on 12 channels and photoemission from seven groups on silicon. Between channels, a change in the insulator's conduction edge over the channel's valence edge was 0.68 eV off (root mean square), where 0.5 was allowed and predicting no change gives 0.70. A change of insulator was 0.69 eV off for electrons, against 0.64, and 0.87 for holes, against 0.92. Without silica, both were about twice as far off as predicting no change. Against internal photoemission, the conduction edges of insulators other than silica lay 0.5 eV too low on silicon, on average, and 0.5 eV too high on germanium. Barriers for holes were 0.7 eV too high on average, and Al₂O₃'s and HfO₂'s on silicon 0.9 to 2.3 eV too high. Nine of the alloy channels weren't compared, SiGe among them. The channel's gap, which the barrier for electrons subtracts, is unchecked, as are the density, the permittivity and the bonds.", "properties": {}}, "caveats": ["The potential feels no long-range field, and it sets where the ions near the interface end up, and so the interface's dipole. Melting eight pairs again in r²SCAN moved their mean barriers by up to 0.7 eV, and the standard errors leave that out.", "A stack has a gap if r²SCAN gives it over 0.3 eV at its one k-point. The others are averaged in, and the mean is unsound if they are the majority.", "By our own rule, a cell is partly crystallised if its cations' strongest Bragg peak is over half a perfect crystal's. Glassy ones have 0.15 to 0.4 of it, and some lie between.", "The hybrid's gaps of these glasses can miss those of real films by about 2 eV either way. Silica's is 9.9 eV against a measured 8.9 (Afanas'ev and Stesmans, 2000)."], "against_photoemission": "This very pair wasn't compared. In the check's AlLaO₃ on Si, the insulator's conduction edge over the channel's valence edge is within 0.1 eV of one group's measured value, and the barrier for holes is 0.36 eV above what follows from that group's gap of the insulator. In the check's LaLuO₃ on Si, the insulator's conduction edge over the channel's valence edge is 0.12 eV below one group's measured value, and the barrier for holes is 0.21 eV above what follows from that group's gap of the insulator. In the check's LaScO₃ on Si, the insulator's conduction edge over the channel's valence edge is 0.18 eV below one group's measured value, and the barrier for holes is within 0.1 eV of what follows from that group's gap of the insulator. This design may miss by another amount.", "percent_of_stacks_with_a_gap": 90.0, "channel_gap_ev": 0.915, "values": {"electron_barrier_ev": 2.028, "hole_barrier_ev": 2.525, "insulator_gap_ev": 5.469, "density_g_cm3": 5.916, "optical_permittivity": 4.278}, "standard_errors_of_sampling": {"electron_barrier_ev": 0.115, "hole_barrier_ev": 0.1, "insulator_gap_ev": 0.084, "density_g_cm3": 0.054, "optical_permittivity": 0.044}, "standard_deviation_between_stacks_ev": 0.295, "with_the_glass_edges_from": {"r2scan": {"electron_barrier_ev": 1.512, "hole_barrier_ev": 1.725}, "hse06": {"electron_barrier_ev": 1.861, "hole_barrier_ev": 2.397}, "dielectric_dependent_pbe0_at_rest": {"electron_barrier_ev": 2.178, "hole_barrier_ev": 2.668}}, "partly_crystallised_but_counted_with_the_rest": {"stacks": "0 of 10", "cells_of_the_glass": "1 of 6"}, "definitions": "The barrier for holes is the channel's valence edge less the insulator's, and that for electrons is the insulator's conduction edge less the channel's. By our own rule, the glass's valence edge passes over one filled level for every 20 anions, which in oxides usually puts it 0.2 to 0.7 eV under the highest, and with nitrogen can put it further. Its conduction edge passes over up to as many empty levels that are spread over fewer than ten atoms.", "run_times": ["r²SCAN and HSE06 on the channel's crystal in our DFT code (8 atoms): 120 s on 16 vCPUs (Intel Xeon).", "melt, quench and vibrations of the glass with PET-MAD, 6 runs (98 atoms): 1,840 to 1,894 s each on 4 vCPUs (AMD EPYC).", "r²SCAN relaxation of the glass in our DFT code, 6 runs (98 atoms): 285 to 915 s each on 16 vCPUs (AMD EPYC, Intel Xeon).", "levels of the glass in our DFT code, once with HSE06 and twice with dielectric-dependent PBE0, 6 runs (98 atoms): 290 to 583 s each on 16 vCPUs (AMD EPYC).", "melt and quench of the insulator on the channel with PET-MAD, 10 runs (210 atoms): 434 to 1,147 s each on 16 vCPUs (AMD EPYC, Intel Xeon).", "r²SCAN relaxation of the stack in our DFT code, 10 runs (210 atoms): 219 to 472 s each on 16 vCPUs (AMD EPYC, Intel Xeon)."]}